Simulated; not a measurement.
{"formula": "Cs2IrAgH6", "space_group": "P-3m1", "property": "relaxed structure and formation energy", "method": {"name": "r²SCAN", "program": "dft", "known_error": "On compounds other than oxides and halides in our tests, it missed measured formation enthalpies by 0.06 eV per atom and volumes by 1.6% on average. Its competing phases and elements may have used any of our builds. Put on one zero, their energies agreed within 0.13 meV per atom in nine of ten, but about one magnetic run in fifty ended in another state."}, "notes": ["A learned potential took the relaxation's first steps, and DFT finished it. No distortion of lower symmetry was looked for, except any that an order of spins or orbitals brings, so the crystal may be unstable against one.", "The values with spin–orbit coupling rest on a further run, with no atom moved. All the others leave it out.", "The hull is built from a list of measured and predicted phases of these elements, in the same method. Most of those were relaxed by a learned potential and then loosely by DFT, which in a few left the potential's cell as it was.", "In our tests the cohesive energies of 22 transition metals missed by 0.4 eV per atom on average, and a compound carries its elements' errors in proportion.", "The formation energy leaves out zero-point energy, which matters with so much hydrogen.", "The formation energy is relative to bcc Cs, fcc Ir, fcc Ag and H₂ molecules.", "Our list of phases has no other structure of this formula, so none was compared.", "The gap in r²SCAN is typically 20 to 30% too narrow, by our tests.", "With spin–orbit coupling a gap in r²SCAN is usually too narrow, so it needn't be nearer the real one than the gap without."], "structure": {"cell": {"a": 6.249, "c": 5.359}, "sites": [["Cs", "2d", "1/3", "2/3", 0.259], ["Ir", "1a", 0, 0, 0], ["Ag", "1b", 0, 0, 0.5], ["H", "6i", 0.1301, 0.8699, 0.8289]], "relaxed_in": "r²SCAN", "before_relaxation": {"source": "a calculated one from the Alexandria database", "space_group": "P-3m1", "cell": {"a": 6.238, "c": 5.386}, "sites": [["Cs", "2d", "1/3", "2/3", 0.2558], ["Ir", "1a", 0, 0, 0], ["Ag", "1b", 0, 0, 0.5], ["H", "6i", 0.1321, 0.8679, 0.83]]}}, "values": {"formation_energy_eV_per_atom": -0.347, "energy_above_hull_meV_per_atom": 7, "cohesive_energy_eV_per_atom": 2.88, "band_gap_eV": 3.38, "gap_is_direct": true, "least_direct_gap_eV": 3.38, "density_g_per_cm3": 5.24, "volume_Å3_per_atom": 18.12, "magnetic_order": "none", "formation_energy_with_spin_orbit_eV_per_atom": -0.346, "band_gap_with_spin_orbit_eV": 3.23, "least_direct_gap_with_spin_orbit_eV": 3.27, "dimensions_of_bonding": 3, "is_polar": false, "nearest_neighbours_Å": {"Ir–H": 1.68, "Ag–H": 2.26, "Cs–H": 3.18}, "neighbours": {"Cs": "12 H (6 at 3.18, 3 at 3.19 and 3 at 3.76 Å) [distorted CsH₁₂ anticuboctahedron]", "Ir": "6 H at 1.68 Å and 2 Ag at 2.68 Å (Ag–Ir–Ag 180°) [IrH₆ octahedron, angles 87 to 93°]", "Ag": "6 H at 2.26 Å and 2 Ir at 2.68 Å (Ir–Ag–Ir 180°)", "H": "1 Ir at 1.68 Å, 1 Ag at 2.26 Å and 4 Cs (2 at 3.18, 1 at 3.19 and 1 at 3.76 Å)"}, "shortest_distances_of_other_pairs_Å": {"Cs–Ag": 3.83, "Cs–Ir": 3.87}, "lowest_mixture_of_other_formulas": [{"formula": "Cs2IrH7", "space_group": "Cm", "share_of_atoms": 0.5, "formation_energy_eV_per_atom": -0.376, "structure_is_from": "our own calculations"}, {"formula": "Cs3Ir2H9", "space_group": "P6_3/mmc", "share_of_atoms": 0.233, "formation_energy_eV_per_atom": -0.396, "structure_is_from": "Alexandria"}, {"formula": "Cs3IrH6", "space_group": "Fm-3m", "share_of_atoms": 0.167, "formation_energy_eV_per_atom": -0.442, "structure_is_from": "OQMD"}, {"formula": "Ag", "share_of_atoms": 0.1}], "energy_above_that_mixture_meV_per_atom": 7}, "notes_on_the_results": {"notes": ["Through its 6 H, Ir shares faces with 2 Ag. Through its 6 H, Ag shares faces with 2 Ir. That count leaves out Cs.", "The relaxed crystal is itself among the listed phases, one from Alexandria.", "No moments survive from a start with parallel spins.", "The band gap is direct, at M. The valence bands are as high at Γ, to within 0.01 eV."]}, "run_times": {"relaxation_and_ground_state": ["The learned potential PET-MAD, first guess at the structure, which DFT may not use (10 atoms): 14 s on 4 vCPUs (AMD EPYC).", "r²SCAN single point, 3 runs (10 atoms): from 5 s (48 k-points) to 6 s (243 k-points) on 4 vCPUs (AMD EPYC), summing to 17 s.", "r²SCAN relaxation (10 atoms, 80 k-points, 5 steps): 7 s on 4 vCPUs (AMD EPYC).", "r²SCAN single point with band energies, 2 runs (10 atoms, 80 k-points): 5 s (bands at 10 k-points) and 9 s (bands at 52 k-points) on 4 vCPUs (AMD EPYC).", "r²SCAN+SOC single point with band energies (10 atoms, 48 k-points, bands at 9 k-points): 10 s on 4 vCPUs (AMD EPYC).", "r²SCAN+SOC single point with band energies (10 atoms, 48 k-points, with a search for the band edges over many further k-points): 7 s on 16 vCPUs (AMD EPYC).", "Together these used 6.0 vCPU-minutes."]}}